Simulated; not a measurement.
{"material": "amorphous SiO₂/largely crystalline HfO₂ with an oxide layer of 75% Th and 25% Ba", "family": "dipole layers between amorphous silica and largely crystalline hafnia", "design": {"dopant": "Th", "codopant": "Ba", "share": 25}, "added_cations_1e14_per_cm2": {"Ba": 1.81, "Th": 5.44}, "method": "Learned potentials made this structure. NEP89 quenched the two films, and PET-MAD relaxed them, and then, with every mass set to 25 u, melted the middle of the stack at 5000 K, held it at 3200 K for 4.5 ps, cooled it to 1400 K in 9 ps and then to 100 K, and relaxed it. r²SCAN at 500 eV (PAW, Γ point, dipole correction) then relaxed it for up to 12 steps, towards 0.12 eV/Å. Atoms tagged 0 stayed where the potentials put them, and those tagged 2 moved as one body. The undoped stacks' and crystalline oxides' values were calculated beforehand in the DFT code, with the same PAW files. A threshold shift is the vacuum step of a blank, which is the same stack with a layer of HfO₂, less this stack's.", "check_against_measurements": "This method missed its check: for six elements, differences between mean shifts were 0.32 V off, where 0.25 was allowed and predicting no change gives 0.44. That supports a large change's direction, and not its size. The other quantities are unchecked. No measured shift was compared for Ba. No measured shift was compared for Th.", "limits": "There is no silicon channel, gate metal or fixed charge, and the layer was put at the interface by hand. The potentials have no explicit long-range electrostatics. PET-MAD's energies favour large dipoles more than r²SCAN's do, so it probably exaggerates differences between layers. The slab's free faces can set its gap. The melt's height is fixed by an assumed volume for each oxide, which the added thickness mostly repeats.", "note": "This is one small glass. Its step scatters from glass to glass by 0.6 to 1.2 V, depending on the layer, so only the mean of many is a prediction. A state's shares are as the DFT code divides it among the atoms, and another division would give other shares.", "zero_of_the_shifts": "The blank only adds HfO₂ to HfO₂, which should shift nothing, yet its vacuum step lies 0.26 ± 0.05 V from that of the stack with no layer, for an unknown cause. So the zero of these shifts is unsure by about that much, and those from the blank were mostly more negative than the measured ones.", "threshold_shift_of_all_cells_V": {"mean": -0.793, "standard_error": 0.072, "cells": 128, "mean_from_the_stack_with_no_layer": -0.529}, "r2SCAN": {"vacuum_step_hafnia_less_silica_eV": 0.327, "slab_gap_eV": 3.664, "highest_filled_state_shares": {"O": 0.95, "Si": 0.0, "Hf": 0.05, "Th": 0.0, "Ba": 0.0}, "lowest_empty_state_shares": {"O": 0.53, "Si": 0.18, "Hf": 0.01, "Th": 0.27, "Ba": 0.0}, "threshold_shift_V": -1.886, "largest_force_left_eV_per_angstrom": 0.073, "dopants": {"Ba": {"effective_coordination_number": 6.01, "oxygen_bond_angstrom": 2.725, "share_of_its_oxygens_on_Si": 0.38, "share_of_its_oxygens_on_Hf": 0.54}, "Th": {"effective_coordination_number": 4.99, "oxygen_bond_angstrom": 2.291, "share_of_its_oxygens_on_Si": 0.41, "share_of_its_oxygens_on_Hf": 0.59}}, "Si_O_Si_bridges": 39, "oxygens_on_one_Si": 18, "O_O_bonds": 0}, "structure_from_the_learned_potentials": {"cell_angstrom": [10.5, 10.5, 30.0], "elements": "O O Si O O O O Si Si O O Si O O O Si O O Si Si Si O O Si O O O Si O O Si Si O O O O O Si Si O O O Si Si O O Si O O Si O O O O O O O O O Si O Si Si O O O O Si Si O O Si O Hf O Hf O Hf Hf O O Hf Hf O O O O Hf O O O O O O O Hf O Hf O Hf O Hf O O Hf O O Hf O O O Hf O Hf O O O O O Hf O O O Hf O O O O Hf Hf O Hf Hf Hf O O O Hf O O O O O Hf Th O Th O Th O O O O O O Th O O Ba Ba O Th O Th O O", "tags": "0111010001010011100100100000110011000100101011101110101000011010111101111122111211212222112221121111121221112222222211111211121212211212222112221111111111111111111111", "positions_angstrom": [[2.293, 9.936, 7.315], [7.913, 0.497, 9.928], [3.226, 3.077, 15.628], [2.961, 4.54, 11.344], [10.026, 10.475, 7.52], [0.533, 6.578, 9.954], [7.614, 9.796, 6.211], [3.198, 8.731, 6.721], [0.568, 2.601, 8.788], [3.79, 1.605, 12.622], [9.346, 1.275, 5.423], [9.654, 2.497, 14.847], [1.461, 1.271, 8.796], [9.196, 4.045, 5.555], [5.701, 3.069, 11.99], [6.484, 5.939, 9.903], [8.041, 2.564, 14.647], [6.15, 9.936, 8.367], [1.002, 10.329, 8.214], [7.119, 3.75, 11.557], [3.392, 6.002, 7.597], [3.493, 7.612, 7.873], [7.4, 4.984, 12.569], [0.441, 7.893, 5.92], [5.853, 1.203, 6.405], [0.282, 7.858, 7.562], [1.754, 5.787, 7.663], [6.083, 5.442, 6.862], [7.646, 6.828, 10.667], [5.413, 0.579, 10.816], [0.398, 6.431, 8.372], [9.341, 2.633, 6.344], [7.012, 4.381, 10.07], [3.775, 2.531, 10.13], [2.081, 8.043, 5.648], [0.166, 2.857, 7.246], [4.703, 9.292, 6.239], [3.111, 3.996, 9.826], [6.062, 10.117, 6.75], [10.09, 9.16, 5.339], [5.495, 10.344, 13.947], [6.029, 2.026, 8.866], [9.259, 2.725, 19.072], [9.2, 10.286, 6.115], [0.887, 9.528, 9.635], [1.524, 3.716, 9.465], [0.661, 9.929, 11.196], [9.614, 5.577, 7.777], [9.996, 0.554, 11.406], [4.704, 1.955, 11.337], [9.773, 2.5, 9.727], [6.267, 6.156, 8.305], [7.777, 7.525, 13.35], [4.55, 5.86, 6.396], [1.872, 0.142, 12.002], [10.116, 6.56, 5.408], [7.469, 5.895, 6.089], [5.995, 3.833, 6.866], [8.076, 2.392, 7.324], [6.364, 0.564, 9.501], [3.943, 8.466, 12.132], [9.087, 5.544, 6.2], [8.927, 1.499, 10.673], [3.85, 4.76, 8.566], [0.163, 8.524, 11.837], [1.707, 6.582, 12.465], [5.154, 6.151, 10.771], [0.458, 6.937, 11.54], [6.465, 2.39, 7.348], [8.134, 2.503, 11.638], [3.688, 1.527, 15.495], [8.089, 6.452, 12.218], [5.143, 4.902, 18.298], [6.36, 0.281, 17.904], [4.593, 0.501, 22.651], [8.085, 1.763, 24.23], [9.525, 6.724, 19.615], [0.897, 6.034, 20.447], [2.293, 3.288, 19.323], [6.331, 2.914, 24.659], [2.295, 3.413, 14.312], [9.41, 0.085, 17.037], [9.831, 4.349, 23.128], [7.967, 9.637, 18.684], [4.592, 5.751, 22.646], [9.838, 0.472, 24.605], [1.082, 0.506, 22.647], [4.587, 7.01, 24.228], [5.902, 2.16, 17.347], [6.796, 7.095, 16.847], [9.841, 8.164, 24.657], [8.088, 8.479, 22.844], [4.59, 8.478, 22.839], [6.319, 9.57, 21.063], [4.926, 7.069, 14.608], [4.586, 1.763, 24.23], [6.431, 1.384, 19.889], [6.047, 3.414, 19.141], [9.79, 9.688, 21.0], [3.579, 9.998, 13.258], [2.401, 4.434, 20.93], [1.083, 1.764, 24.229], [6.942, 6.99, 19.642], [1.082, 3.23, 22.838], [1.084, 7.014, 24.224], [3.11, 9.658, 21.04], [0.243, 3.175, 18.606], [0.709, 4.88, 16.967], [6.342, 0.473, 24.602], [4.585, 3.225, 22.836], [2.834, 5.721, 24.59], [9.838, 9.601, 23.131], [8.081, 5.756, 22.647], [2.834, 4.344, 23.125], [8.082, 3.23, 22.84], [1.076, 5.754, 22.644], [4.717, 10.104, 19.04], [9.227, 1.889, 20.454], [2.481, 9.227, 14.617], [8.084, 0.238, 20.557], [2.258, 1.225, 19.84], [2.835, 8.161, 24.656], [5.338, 9.633, 16.635], [4.291, 0.831, 20.53], [9.888, 4.679, 21.062], [6.336, 5.721, 24.603], [1.647, 5.286, 18.745], [6.335, 8.163, 24.661], [8.442, 7.45, 17.948], [6.341, 9.596, 23.133], [8.093, 0.506, 22.649], [1.131, 9.856, 20.215], [8.108, 5.517, 20.546], [6.334, 4.348, 23.13], [6.418, 4.395, 20.939], [9.833, 2.915, 24.657], [2.835, 0.472, 24.598], [8.087, 7.011, 24.232], [2.834, 2.913, 24.655], [9.784, 6.253, 17.01], [1.503, 7.898, 20.127], [1.087, 8.481, 22.834], [9.832, 5.722, 24.6], [2.838, 9.597, 23.131], [6.684, 8.618, 15.115], [9.011, 8.701, 16.37], [3.973, 6.404, 12.621], [2.527, 3.394, 17.087], [1.681, 2.663, 12.425], [0.449, 10.078, 18.309], [10.328, 2.59, 13.352], [9.7, 6.155, 12.196], [8.606, 1.65, 18.023], [8.158, 3.978, 19.043], [4.6, 3.959, 15.413], [6.022, 1.878, 15.026], [7.473, 0.275, 16.083], [4.225, 2.722, 19.732], [2.853, 10.065, 17.006], [0.361, 7.605, 14.759], [3.974, 7.573, 18.31], [4.355, 6.087, 16.67], [2.057, 5.983, 15.979], [4.903, 7.898, 20.16], [10.189, 1.083, 15.521], [10.2, 3.729, 15.711]]}, "structure_after_r2SCAN": {"cell_angstrom": [10.5, 10.5, 30.0], "elements": "O O Si O O O O Si Si O O Si O O O Si O O Si Si Si O O Si O O O Si O O Si Si O O O O O Si Si O O O Si Si O O Si O O Si O O O O O O O O O Si O Si Si O O O O Si Si O O Si O Hf O Hf O Hf Hf O O Hf Hf O O O O Hf O O O O O O O Hf O Hf O Hf O Hf O O Hf O O Hf O O O Hf O Hf O O O O O Hf O O O Hf O O O O Hf Hf O Hf Hf Hf O O O Hf O O O O O Hf Th O Th O Th O O O O O O Th O O Ba Ba O Th O Th O O", "tags": "0111010001010011100100100000110011000100101011101110101000011010111101111122111211212222112221121111121221112222222211111211121212211212222112221111111111111111111111", "positions_angstrom": [[2.293, 9.936, 7.315], [7.898, 0.503, 9.878], [2.965, 2.919, 15.584], [2.94, 4.503, 11.333], [10.026, 10.475, 7.52], [0.497, 6.554, 9.948], [7.614, 9.796, 6.211], [3.198, 8.731, 6.721], [0.568, 2.601, 8.788], [3.667, 1.588, 12.565], [9.346, 1.275, 5.423], [9.445, 2.33, 14.785], [1.461, 1.271, 8.796], [9.196, 4.045, 5.555], [5.631, 3.017, 12.0], [6.403, 5.936, 9.905], [7.844, 2.425, 14.533], [6.15, 9.936, 8.367], [1.002, 10.329, 8.214], [7.027, 3.728, 11.557], [3.392, 6.002, 7.597], [3.493, 7.612, 7.873], [7.294, 4.969, 12.56], [0.441, 7.893, 5.92], [5.853, 1.203, 6.405], [0.282, 7.858, 7.562], [1.754, 5.787, 7.663], [6.083, 5.442, 6.862], [7.566, 6.817, 10.655], [5.388, 0.564, 10.809], [0.398, 6.431, 8.372], [9.341, 2.633, 6.344], [6.892, 4.367, 10.075], [3.774, 2.512, 10.073], [2.081, 8.043, 5.648], [0.166, 2.857, 7.246], [4.703, 9.292, 6.239], [3.108, 3.981, 9.82], [6.062, 10.117, 6.75], [10.09, 9.16, 5.339], [5.306, 10.275, 13.939], [6.029, 2.026, 8.866], [8.914, 2.58, 18.974], [9.2, 10.286, 6.115], [0.876, 9.517, 9.623], [1.522, 3.722, 9.436], [0.574, 9.887, 11.181], [9.614, 5.577, 7.777], [9.911, 0.506, 11.366], [4.632, 1.916, 11.327], [9.782, 2.498, 9.737], [6.267, 6.156, 8.305], [7.694, 7.514, 13.312], [4.55, 5.86, 6.396], [1.748, 0.109, 12.013], [10.116, 6.56, 5.408], [7.469, 5.895, 6.089], [5.995, 3.833, 6.866], [8.076, 2.392, 7.324], [6.341, 0.565, 9.503], [3.776, 8.513, 12.125], [9.087, 5.544, 6.2], [8.887, 1.501, 10.653], [3.85, 4.76, 8.566], [0.048, 8.484, 11.795], [1.573, 6.512, 12.462], [5.046, 6.195, 10.694], [0.351, 6.899, 11.534], [6.465, 2.39, 7.348], [8.074, 2.511, 11.584], [3.381, 1.36, 15.341], [7.991, 6.43, 12.2], [4.824, 4.724, 18.246], [6.006, 0.094, 17.86], [4.204, 0.323, 22.591], [7.696, 1.585, 24.17], [9.186, 6.53, 19.547], [0.529, 5.842, 20.391], [1.95, 3.111, 19.272], [5.942, 2.736, 24.599], [2.081, 3.374, 14.271], [9.093, -0.048, 17.002], [9.442, 4.171, 23.068], [7.643, 9.512, 18.612], [4.203, 5.573, 22.586], [9.449, 0.294, 24.544], [0.692, 0.328, 22.587], [4.198, 6.832, 24.167], [5.546, 1.973, 17.305], [6.542, 6.903, 16.754], [9.451, 7.986, 24.597], [7.699, 8.301, 22.784], [4.2, 8.3, 22.779], [5.918, 9.395, 20.998], [4.77, 6.921, 14.542], [4.196, 1.585, 24.17], [6.083, 1.192, 19.82], [5.69, 3.232, 19.104], [9.416, 9.5, 20.942], [3.375, 9.988, 13.311], [2.035, 4.24, 20.889], [0.693, 1.586, 24.169], [6.61, 6.842, 19.569], [0.693, 3.052, 22.778], [0.695, 6.836, 24.164], [2.74, 9.474, 20.976], [-0.09, 3.036, 18.563], [0.453, 4.753, 16.902], [5.952, 0.295, 24.542], [4.196, 3.047, 22.775], [2.445, 5.543, 24.53], [9.448, 9.423, 23.071], [7.691, 5.578, 22.587], [2.444, 4.166, 23.065], [7.693, 3.052, 22.78], [0.687, 5.576, 22.584], [4.339, 9.96, 18.968], [8.851, 1.684, 20.32], [2.285, 9.08, 14.596], [7.718, 0.055, 20.515], [1.902, 1.042, 19.789], [2.446, 7.983, 24.596], [5.048, 9.367, 16.608], [3.92, 0.65, 20.481], [9.505, 4.505, 21.002], [5.946, 5.543, 24.543], [1.332, 5.117, 18.7], [5.946, 7.985, 24.601], [8.145, 7.278, 17.881], [5.951, 9.418, 23.073], [7.704, 0.328, 22.589], [0.759, 9.673, 20.17], [7.736, 5.353, 20.48], [5.944, 4.17, 23.07], [6.053, 4.218, 20.881], [9.443, 2.737, 24.597], [2.446, 0.294, 24.538], [7.697, 6.833, 24.171], [2.445, 2.735, 24.595], [9.531, 6.126, 16.928], [1.138, 7.71, 20.086], [0.698, 8.303, 22.773], [9.442, 5.544, 24.54], [2.449, 9.419, 23.07], [6.46, 8.515, 15.076], [8.697, 8.562, 16.317], [3.841, 6.431, 12.563], [2.233, 3.191, 17.028], [1.533, 2.63, 12.385], [0.114, 9.904, 18.258], [10.189, 2.418, 13.317], [9.591, 6.094, 12.146], [8.293, 1.566, 17.858], [7.796, 3.818, 18.981], [4.357, 3.788, 15.419], [5.805, 1.794, 15.009], [7.139, 0.143, 16.044], [3.875, 2.536, 19.686], [2.547, 9.922, 16.997], [0.144, 7.514, 14.768], [3.636, 7.408, 18.244], [4.127, 5.963, 16.619], [1.822, 5.856, 15.943], [4.537, 7.723, 20.113], [9.904, 0.89, 15.457], [9.981, 3.558, 15.658]]}, "run_times": ["melt and quench of 2 cells with the learned potential PET-MAD, 64 runs (166 atoms): 2,287 to 4,981 s each on 4 vCPUs (AMD EPYC, Intel Xeon).", "r²SCAN relaxation, 128 runs (166 atoms): 161 to 1,592 s each on 16 vCPUs (AMD EPYC, Intel Xeon).", "HSE06 single point, 4 runs (166 atoms): 442 to 631 s each on 16 vCPUs (AMD EPYC)."]}